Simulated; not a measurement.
{"material": "amorphous Si₀.₈La₀.₂O₁.₁₆N₀.₅ on GaN", "family": "amorphous insulators on GaN and silicon carbide", "design": {"channel": "GaN", "host": "Si", "guest": "La", "share": 0.2, "nitrogen": 0.3}, "what": "one periodic stack of amorphous Si₀.₈La₀.₂O₁.₁₆N₀.₅ and GaN(0001), with two interfaces", "formula": "Ga120La9H18N145O57Si36", "method": "Quenched from the melt with the learned potential PET-MAD, and partly relaxed in r²SCAN with the channel's inner planes held. The barriers use this stack's line-up, HSE06 edges for the channel, and dielectric-dependent PBE0 edges for the vibrating glass. The channel is two mirrored halves, whose backs are capped with hydrogen and face each other across a gap.", "check_against_measurements": {"summary": "Barriers for holes were compared with 18 photoemission values from three groups, mostly of simple oxides on GaN. A change of insulator within one group's values was 0.63 eV off, against 1.03 eV for predicting no change, but among the metal oxides alone it was hardly better than predicting no change. Barriers for electrons failed the same check (1.6 eV off, no better than no change), and oxynitrides, the interface's own dipole and the other properties are unchecked.", "properties": {"barrier for holes": {"bar": "missed, with an error in a change of 0.63 eV, where 0.5 was allowed and predicting no change gives 1.03", "least_change_taken_as_resolved": "0.65 eV"}}, "failed": {"barrier for electrons": "an error in a change of 1.63 eV, against a bar of 0.50 and 1.60 for predicting no change"}}, "known_limit": "Against 12 measured cases on GaN and SiC, ten of this method's conduction edges were within about 0.8 eV, as often high as low. MgO's was about 3 eV too low, and that of an oxide of Al and Ti 1.5 eV too high. So a change in the barrier for electrons between insulators was no better than predicting none.", "caveats": ["By our own rule, a cell is partly crystallised if its cations' strongest Bragg peak is over half a perfect crystal's. Glassy ones have 0.15 to 0.4 of it, and some lie between.", "The hybrid's gaps of these glasses can miss those of real films by about 2 eV either way. Silica's is 9.9 eV against a measured 8.9 (Afanas'ev and Stesmans, 2000), and MgO's barriers on GaN are 2.3 eV for holes and 0.1 for electrons, against a measured 1.2 and 2.8 (Supardan and colleagues, 2019)."], "against_photoemission": "This very pair wasn't compared. In the check's SiO₂ on GaN, the barrier for holes is within 0.1 eV of the median of 2 series of measurements (whose values span 1.2 eV). Nitrogen moves the valence edge, and this design may miss by another amount.", "quench_ps": 13.8, "partly_crystallised": false, "strongest_bragg_peak_of_the_cations": 0.216, "barriers_ev": {"electrons": 2.646, "holes": 0.273}, "r2scan_gap_at_one_k_point_ev": 1.002, "largest_force_left_ev_angstrom": 0.123, "structure_from_learned_potential": {"lattice_angstrom": [[9.567, 5.524, 0.0], [-9.567, 5.524, 0.0], [0.0, 0.0, 47.938]], "sites_fractional": [["Ga", 0.0008, 0.5002, 0.5869], ["Ga", 0.1675, 0.8377, 0.578], ["Ga", 0.0064, 0.0072, 0.5854], ["Ga", 0.1612, 0.3312, 0.5829], ["Ga", 0.3329, 0.6708, 0.584], ["Ga", 0.3362, 0.1742, 0.5859], ["Ga", 0.5019, 0.4999, 0.5821], ["Ga", 0.6597, 0.8299, 0.5863], ["Ga", 0.504, 0.0039, 0.5855], ["Ga", 0.6634, 0.3327, 0.5838], ["Ga", 0.8299, 0.6742, 0.5872], ["Ga", 0.8304, 0.1683, 0.5849], ["N", 0.1646, 0.668, 0.5719], ["N", 0.336, 0.0046, 0.5727], ["N", 0.1682, 0.1675, 0.57], ["N", 0.332, 0.5026, 0.5728], ["N", 0.4971, 0.8349, 0.5712], ["N", 0.5002, 0.3336, 0.5699], ["N", 0.6673, 0.6706, 0.5705], ["N", 0.8315, 0.9984, 0.5739], ["N", 0.6655, 0.1677, 0.5703], ["N", 0.8344, 0.5061, 0.5748], ["N", 0.9987, 0.8349, 0.572], ["N", 0.9959, 0.3358, 0.5704], ["Ga", 0.1659, 0.6647, 0.5302], ["Ga", 0.3362, 0.003, 0.5307], ["Ga", 0.1669, 0.1663, 0.5304], ["Ga", 0.3331, 0.5001, 0.5309], ["Ga", 0.5005, 0.834, 0.5309], ["Ga", 0.5, 0.3328, 0.5301], ["Ga", 0.6674, 0.6679, 0.5306], ["Ga", 0.8328, 0.9997, 0.532], ["Ga", 0.667, 0.1668, 0.5305], ["Ga", 0.8337, 0.5011, 0.5322], ["Ga", 0.9975, 0.8333, 0.5305], ["Ga", 0.9988, 0.3332, 0.5306], ["N", 0.0, 0.5, 0.5178], ["N", 0.1667, 0.8333, 0.5178], ["N", 0.0, 0.0, 0.5178], ["N", 0.1667, 0.3333, 0.5178], ["N", 0.3333, 0.6667, 0.5178], ["N", 0.3333, 0.1667, 0.5178], ["N", 0.5, 0.5, 0.5178], ["N", 0.6667, 0.8333, 0.5178], ["N", 0.5, 0.0, 0.5178], ["N", 0.6667, 0.3333, 0.5178], ["N", 0.8333, 0.6667, 0.5178], ["N", 0.8333, 0.1667, 0.5178], ["Ga", 0.0, 0.5, 0.4769], ["Ga", 0.1667, 0.8333, 0.4769], ["Ga", 0.0, 0.0, 0.4769], ["Ga", 0.1667, 0.3333, 0.4769], ["Ga", 0.3333, 0.6667, 0.4769], ["Ga", 0.3333, 0.1667, 0.4769], ["Ga", 0.5, 0.5, 0.4769], ["Ga", 0.6667, 0.8333, 0.4769], ["Ga", 0.5, 0.0, 0.4769], ["Ga", 0.6667, 0.3333, 0.4769], ["Ga", 0.8333, 0.6667, 0.4769], ["Ga", 0.8333, 0.1667, 0.4769], ["N", 0.1667, 0.6667, 0.4636], ["N", 0.3333, 1.0, 0.4636], ["N", 0.1667, 0.1667, 0.4636], ["N", 0.3333, 0.5, 0.4636], ["N", 0.5, 0.8333, 0.4636], ["N", 0.5, 0.3333, 0.4636], ["N", 0.6667, 0.6667, 0.4636], ["N", 0.8333, 1.0, 0.4636], ["N", 0.6667, 0.1667, 0.4636], ["N", 0.8333, 0.5, 0.4636], ["N", 0.0, 0.8333, 0.4636], ["N", 1.0, 0.3333, 0.4636], ["Ga", 0.1667, 0.6667, 0.4228], ["Ga", 0.3333, 1.0, 0.4228], ["Ga", 0.1667, 0.1667, 0.4228], ["Ga", 0.3333, 0.5, 0.4228], ["Ga", 0.5, 0.8333, 0.4228], ["Ga", 0.5, 0.3333, 0.4228], ["Ga", 0.6667, 0.6667, 0.4228], ["Ga", 0.8333, 1.0, 0.4228], ["Ga", 0.6667, 0.1667, 0.4228], ["Ga", 0.8333, 0.5, 0.4228], ["Ga", 0.0, 0.8333, 0.4228], ["Ga", 1.0, 0.3333, 0.4228], ["N", 0.0, 0.5, 0.4094], ["N", 0.1667, 0.8333, 0.4094], ["N", 0.0, 0.0, 0.4094], ["N", 0.1667, 0.3333, 0.4094], ["N", 0.3333, 0.6667, 0.4094], ["N", 0.3333, 0.1667, 0.4094], ["N", 0.5, 0.5, 0.4094], ["N", 0.6667, 0.8333, 0.4094], ["N", 0.5, 0.0, 0.4094], ["N", 0.6667, 0.3333, 0.4094], ["N", 0.8333, 0.6667, 0.4094], ["N", 0.8333, 0.1667, 0.4094], ["Ga", 0.0, 0.5, 0.3686], ["Ga", 0.1667, 0.8333, 0.3686], ["Ga", 0.0, 0.0, 0.3686], ["Ga", 0.1667, 0.3333, 0.3686], ["Ga", 0.3333, 0.6667, 0.3686], ["Ga", 0.3333, 0.1667, 0.3686], ["Ga", 0.5, 0.5, 0.3686], ["Ga", 0.6667, 0.8333, 0.3686], ["Ga", 0.5, 0.0, 0.3686], ["Ga", 0.6667, 0.3333, 0.3686], ["Ga", 0.8333, 0.6667, 0.3686], ["Ga", 0.8333, 0.1667, 0.3686], ["N", 0.1667, 0.6667, 0.3552], ["N", 0.3333, 1.0, 0.3552], ["N", 0.1667, 0.1667, 0.3552], ["N", 0.3333, 0.5, 0.3552], ["N", 0.5, 0.8333, 0.3552], ["N", 0.5, 0.3333, 0.3552], ["N", 0.6667, 0.6667, 0.3552], ["N", 0.8333, 1.0, 0.3552], ["N", 0.6667, 0.1667, 0.3552], ["N", 0.8333, 0.5, 0.3552], ["N", 0.0, 0.8333, 0.3552], ["N", 1.0, 0.3333, 0.3552], ["H", 0.3333, 1.0, 0.3339], ["H", 0.1667, 0.1667, 0.3339], ["H", 0.3333, 0.5, 0.3339], ["H", 0.5, 0.8333, 0.3339], ["H", 0.6667, 0.6667, 0.3339], ["H", 0.6667, 0.1667, 0.3339], ["H", 0.8333, 0.5, 0.3339], ["H", 0.0, 0.8333, 0.3339], ["H", 1.0, 0.3333, 0.3339], ["Ga", 0.997, 0.5021, 0.0016], ["Ga", 0.171, 0.8334, 0.0004], ["Ga", 0.0072, 0.0032, 0.9982], ["Ga", 0.1693, 0.3317, 0.9999], ["Ga", 0.3222, 0.6556, 0.9975], ["Ga", 0.3404, 0.1721, 0.9998], ["Ga", 0.5057, 0.5039, 0.0019], ["Ga", 0.6661, 0.8303, 0.0022], ["Ga", 0.5048, 0.9977, 0.001], ["Ga", 0.6678, 0.3357, 0.0007], ["Ga", 0.8372, 0.6689, 0.0005], ["Ga", 0.8337, 0.1624, 0.9978], ["N", 0.166, 0.6652, 0.0145], ["N", 0.3392, 0.0039, 0.0128], ["N", 0.1696, 0.1683, 0.0134], ["N", 0.3339, 0.4974, 0.0123], ["N", 0.493, 0.8215, 0.0132], ["N", 0.5021, 0.3365, 0.0148], ["N", 0.6698, 0.6686, 0.0146], ["N", 0.8365, 0.9976, 0.0128], ["N", 0.6718, 0.169, 0.0132], ["N", 0.8315, 0.5015, 0.0157], ["N", 0.005, 0.8374, 0.0127], ["N", 0.0013, 0.3312, 0.0112], ["Ga", 0.1669, 0.6667, 0.0544], ["Ga", 0.3342, 0.0008, 0.0539], ["Ga", 0.1671, 0.1668, 0.054], ["Ga", 0.3333, 0.5002, 0.0539], ["Ga", 0.4982, 0.8309, 0.054], ["Ga", 0.5005, 0.3334, 0.0547], ["Ga", 0.6676, 0.6669, 0.0549], ["Ga", 0.8346, 0.0002, 0.0538], ["Ga", 0.668, 0.1677, 0.0539], ["Ga", 0.8326, 0.5001, 0.055], ["Ga", 0.0007, 0.8341, 0.0537], ["Ga", 0.9997, 0.3327, 0.0534], ["N", 0.0, 0.5, 0.0675], ["N", 0.1667, 0.8333, 0.0675], ["N", 0.0, 0.0, 0.0675], ["N", 0.1667, 0.3333, 0.0675], ["N", 0.3333, 0.6667, 0.0675], ["N", 0.3333, 0.1667, 0.0675], ["N", 0.5, 0.5, 0.0675], ["N", 0.6667, 0.8333, 0.0675], ["N", 0.5, 0.0, 0.0675], ["N", 0.6667, 0.3333, 0.0675], ["N", 0.8333, 0.6667, 0.0675], ["N", 0.8333, 0.1667, 0.0675], ["Ga", 0.0, 0.5, 0.1084], ["Ga", 0.1667, 0.8333, 0.1084], ["Ga", 0.0, 0.0, 0.1084], ["Ga", 0.1667, 0.3333, 0.1084], ["Ga", 0.3333, 0.6667, 0.1084], ["Ga", 0.3333, 0.1667, 0.1084], ["Ga", 0.5, 0.5, 0.1084], ["Ga", 0.6667, 0.8333, 0.1084], ["Ga", 0.5, 0.0, 0.1084], ["Ga", 0.6667, 0.3333, 0.1084], ["Ga", 0.8333, 0.6667, 0.1084], ["Ga", 0.8333, 0.1667, 0.1084], ["N", 0.1667, 0.6667, 0.1217], ["N", 0.3333, 1.0, 0.1217], ["N", 0.1667, 0.1667, 0.1217], ["N", 0.3333, 0.5, 0.1217], ["N", 0.5, 0.8333, 0.1217], ["N", 0.5, 0.3333, 0.1217], ["N", 0.6667, 0.6667, 0.1217], ["N", 0.8333, 1.0, 0.1217], ["N", 0.6667, 0.1667, 0.1217], ["N", 0.8333, 0.5, 0.1217], ["N", 0.0, 0.8333, 0.1217], ["N", 1.0, 0.3333, 0.1217], ["Ga", 0.1667, 0.6667, 0.1625], ["Ga", 0.3333, 1.0, 0.1625], ["Ga", 0.1667, 0.1667, 0.1625], ["Ga", 0.3333, 0.5, 0.1625], ["Ga", 0.5, 0.8333, 0.1625], ["Ga", 0.5, 0.3333, 0.1625], ["Ga", 0.6667, 0.6667, 0.1625], ["Ga", 0.8333, 1.0, 0.1625], ["Ga", 0.6667, 0.1667, 0.1625], ["Ga", 0.8333, 0.5, 0.1625], ["Ga", 0.0, 0.8333, 0.1625], ["Ga", 1.0, 0.3333, 0.1625], ["N", 0.0, 0.5, 0.1759], ["N", 0.1667, 0.8333, 0.1759], ["N", 0.0, 0.0, 0.1759], ["N", 0.1667, 0.3333, 0.1759], ["N", 0.3333, 0.6667, 0.1759], ["N", 0.3333, 0.1667, 0.1759], ["N", 0.5, 0.5, 0.1759], ["N", 0.6667, 0.8333, 0.1759], ["N", 0.5, 0.0, 0.1759], ["N", 0.6667, 0.3333, 0.1759], ["N", 0.8333, 0.6667, 0.1759], ["N", 0.8333, 0.1667, 0.1759], ["Ga", 0.0, 0.5, 0.2167], ["Ga", 0.1667, 0.8333, 0.2167], ["Ga", 0.0, 0.0, 0.2167], ["Ga", 0.1667, 0.3333, 0.2167], ["Ga", 0.3333, 0.6667, 0.2167], ["Ga", 0.3333, 0.1667, 0.2167], ["Ga", 0.5, 0.5, 0.2167], ["Ga", 0.6667, 0.8333, 0.2167], ["Ga", 0.5, 0.0, 0.2167], ["Ga", 0.6667, 0.3333, 0.2167], ["Ga", 0.8333, 0.6667, 0.2167], ["Ga", 0.8333, 0.1667, 0.2167], ["N", 0.1667, 0.6667, 0.2301], ["N", 0.3333, 1.0, 0.2301], ["N", 0.1667, 0.1667, 0.2301], ["N", 0.3333, 0.5, 0.2301], ["N", 0.5, 0.8333, 0.2301], ["N", 0.5, 0.3333, 0.2301], ["N", 0.6667, 0.6667, 0.2301], ["N", 0.8333, 1.0, 0.2301], ["N", 0.6667, 0.1667, 0.2301], ["N", 0.8333, 0.5, 0.2301], ["N", 0.0, 0.8333, 0.2301], ["N", 1.0, 0.3333, 0.2301], ["H", 0.3333, 1.0, 0.2513], ["H", 0.1667, 0.1667, 0.2513], ["H", 0.3333, 0.5, 0.2513], ["H", 0.5, 0.8333, 0.2513], ["H", 0.6667, 0.6667, 0.2513], ["H", 0.6667, 0.1667, 0.2513], ["H", 0.8333, 0.5, 0.2513], ["H", 0.0, 0.8333, 0.2513], ["H", 1.0, 0.3333, 0.2513], ["O", 0.225, 0.2602, 0.6666], ["O", 0.3143, 0.5782, 0.854], ["N", 0.4526, 0.9927, 0.8835], ["O", 0.0619, 0.0428, 0.9605], ["O", 0.7251, 0.6189, 0.8335], ["O", 0.4249, 0.8411, 0.8336], ["Si", 0.0666, 0.6969, 0.6933], ["Si", 0.4178, 0.9717, 0.8494], ["O", 0.2124, 0.4577, 0.761], ["O", 0.6312, 0.2864, 0.6215], ["O", 0.679, 0.8202, 0.9593], ["N", 0.7016, 0.6739, 0.9113], ["Si", 0.4904, 0.8959, 0.904], ["Si", 0.5108, 0.3627, 0.9495], ["N", 0.148, 0.9013, 0.7561], ["Si", 0.8316, 0.7559, 0.8154], ["O", 0.9943, 0.7903, 0.8203], ["Si", 0.1018, 0.0202, 0.7484], ["N", 0.5264, 0.1292, 0.8367], ["O", 0.2433, 0.5247, 0.6643], ["N", 0.357, 0.2243, 0.9616], ["O", 0.9805, 0.2391, 0.7422], ["O", 0.5521, 0.5076, 0.619], ["Si", 0.6851, 0.6739, 0.9462], ["O", 0.0462, 0.0063, 0.7153], ["O", 0.1875, 0.1337, 0.9133], ["O", 0.3804, 0.8308, 0.9287], ["N", 0.6573, 0.3658, 0.962], ["O", 0.5881, 0.1549, 0.7832], ["O", 0.3762, 0.1879, 0.794], ["Si", 0.6369, 0.6552, 0.6372], ["Si", 0.1017, 0.7942, 0.8451], ["Si", 0.8439, 0.2256, 0.7616], ["Si", 0.7231, 0.4658, 0.8391], ["N", 0.9692, 0.0873, 0.8637], ["La", 0.5019, 0.3413, 0.6559], ["O", 0.2221, 0.7039, 0.7631], ["O", 0.9482, 0.5033, 0.9656], ["La", 0.7966, 0.0996, 0.8356], ["O", 0.335, 0.6208, 0.8022], ["N", 0.6453, 0.4197, 0.87], ["Si", 0.918, 0.8796, 0.6414], ["O", 0.827, 0.1079, 0.9605], ["Si", 0.6121, 0.5158, 0.8941], ["Si", 0.0015, 0.4768, 0.8445], ["O", 0.4976, 0.5391, 0.8733], ["Si", 0.1784, 0.1846, 0.6342], ["O", 0.8806, 0.3873, 0.7623], ["La", 0.8419, 0.3112, 0.7027], ["O", 0.7875, 0.8745, 0.8187], ["N", 0.2197, 0.2056, 0.7501], ["Si", 0.3001, 0.6803, 0.8312], ["Si", 0.1738, 0.3681, 0.6778], ["O", 0.6606, 0.2081, 0.6689], ["Si", 0.1838, 0.608, 0.6448], ["N", 0.865, 0.4659, 0.8265], ["Si", 0.8158, 0.5053, 0.952], ["Si", 0.3993, 0.5993, 0.8839], ["O", 0.6528, 0.9733, 0.9169], ["Si", 0.4952, 0.8418, 0.6375], ["O", 0.8251, 0.1292, 0.7885], ["N", 0.0482, 0.0118, 0.6257], ["O", 0.4778, 0.8326, 0.6704], ["O", 0.5547, 0.9795, 0.966], ["La", 0.9652, 0.9275, 0.8989], ["O", 0.4613, 0.7049, 0.7517], ["O", 0.7709, 0.8337, 0.7198], ["Si", 0.6646, 0.1686, 0.6361], ["Si", 0.6808, 0.9801, 0.9502], ["N", 0.7047, 0.1383, 0.7375], ["La", 0.547, 0.8602, 0.7135], ["O", 0.9724, 0.9965, 0.7675], ["O", 0.1201, 0.671, 0.9181], ["N", 0.4284, 0.9553, 0.7406], ["N", 0.114, 0.2826, 0.6203], ["O", 0.134, 0.7017, 0.6621], ["Si", 0.1533, 0.3151, 0.7426], ["N", 0.0469, 0.489, 0.6252], ["O", 0.6008, 0.5877, 0.6677], ["Si", 0.9971, 0.5143, 0.9105], ["O", 0.193, 0.377, 0.7106], ["Si", 0.3863, 0.2685, 0.7637], ["O", 0.1981, 0.8293, 0.9633], ["N", 0.25, 0.6023, 0.9599], ["N", 0.5975, 0.7784, 0.6246], ["O", 0.2053, 0.7782, 0.7123], ["O", 0.8447, 0.4907, 0.9189], ["Si", 0.9915, 0.3158, 0.6336], ["La", 0.968, 0.6091, 0.7815], ["Si", 0.2548, 0.8515, 0.7437], ["O", 0.2544, 0.9341, 0.8426], ["O", 0.2549, 0.286, 0.8491], ["N", 0.8146, 0.7282, 0.6258], ["O", 0.0303, 0.8005, 0.8737], ["La", 0.4363, 0.4597, 0.8204], ["O", 0.4878, 0.2313, 0.7431], ["La", 0.4167, 0.2043, 0.8829], ["O", 0.304, 0.5112, 0.91], ["Si", 0.3143, 0.6237, 0.7675], ["O", 0.8087, 0.7028, 0.7829], ["N", 0.8256, 0.2016, 0.6242], ["Si", 0.5211, 0.2039, 0.8077], ["Si", 0.2, 0.4648, 0.9377], ["O", 0.9897, 0.4937, 0.8775], ["O", 0.0065, 0.3006, 0.6688], ["N", 0.5053, 0.3792, 0.9153], ["Si", 0.2329, 0.7345, 0.9436], ["O", 0.3242, 0.7173, 0.6246], ["N", 0.3323, 0.2071, 0.6237], ["Si", 0.1986, 0.1743, 0.9461], ["O", 0.6031, 0.3751, 0.8138], ["O", 0.5338, 0.5295, 0.9611], ["La", 0.7526, 0.8805, 0.7686], ["O", 0.968, 0.5387, 0.7033], ["Si", 0.0939, 0.2446, 0.8537], ["Si", 0.546, 0.1175, 0.7502], ["O", 0.4457, 0.4279, 0.7731], ["N", 0.5387, 0.0032, 0.6245], ["O", 0.0472, 0.4092, 0.9234], ["N", 0.8187, 0.6604, 0.961], ["N", 0.1345, 0.6554, 0.8339], ["O", 0.965, 0.7658, 0.6922], ["N", 0.0273, 0.3377, 0.8391], ["Si", 0.91, 0.874, 0.702], ["O", 0.4862, 0.7644, 0.8875], ["O", 0.8756, 0.9151, 0.6707], ["O", 0.1866, 0.3253, 0.9547]]}, "structure_after_r2scan": {"lattice_angstrom": [[9.567, 5.524, 0.0], [-9.567, 5.524, 0.0], [0.0, 0.0, 47.938]], "sites_fractional": [["Ga", 0.0005, 0.5, 0.587], ["Ga", 0.1678, 0.8377, 0.5787], ["Ga", 0.0065, 0.007, 0.5862], ["Ga", 0.1605, 0.3304, 0.5834], ["Ga", 0.3325, 0.6707, 0.5845], ["Ga", 0.3356, 0.1745, 0.5868], ["Ga", 0.5017, 0.4997, 0.5825], ["Ga", 0.659, 0.8292, 0.5869], ["Ga", 0.5041, 0.0033, 0.5858], ["Ga", 0.6629, 0.3319, 0.5843], ["Ga", 0.8295, 0.6746, 0.5877], ["Ga", 0.8298, 0.1682, 0.5851], ["N", 0.1646, 0.668, 0.5718], ["N", 0.3361, 0.0048, 0.5729], ["N", 0.1677, 0.1671, 0.5703], ["N", 0.3316, 0.5024, 0.5729], ["N", 0.497, 0.8343, 0.5713], ["N", 0.4999, 0.3334, 0.5703], ["N", 0.6672, 0.6707, 0.5707], ["N", 0.8318, 0.9982, 0.574], ["N", 0.6652, 0.1675, 0.5703], ["N", 0.8337, 0.506, 0.5748], ["N", 0.9989, 0.8352, 0.5723], ["N", 0.9958, 0.3355, 0.5704], ["Ga", 0.1659, 0.6649, 0.5305], ["Ga", 0.3363, 0.0032, 0.5311], ["Ga", 0.1669, 0.1663, 0.5307], ["Ga", 0.333, 0.5, 0.5312], ["Ga", 0.5005, 0.834, 0.5311], ["Ga", 0.4998, 0.3327, 0.5305], ["Ga", 0.6674, 0.6681, 0.5309], ["Ga", 0.8328, 0.9996, 0.5323], ["Ga", 0.6669, 0.1668, 0.5307], ["Ga", 0.8335, 0.5011, 0.5325], ["Ga", 0.9976, 0.8334, 0.5308], ["Ga", 0.9988, 0.3332, 0.5308], ["N", 0.0, 0.5, 0.5178], ["N", 0.1667, 0.8333, 0.5178], ["N", 0.0, 0.0, 0.5178], ["N", 0.1667, 0.3333, 0.5178], ["N", 0.3333, 0.6667, 0.5178], ["N", 0.3333, 0.1667, 0.5178], ["N", 0.5, 0.5, 0.5178], ["N", 0.6667, 0.8333, 0.5178], ["N", 0.5, 0.0, 0.5178], ["N", 0.6667, 0.3333, 0.5178], ["N", 0.8333, 0.6667, 0.5178], ["N", 0.8333, 0.1667, 0.5178], ["Ga", 0.0, 0.5, 0.4769], ["Ga", 0.1667, 0.8333, 0.4769], ["Ga", 0.0, 0.0, 0.4769], ["Ga", 0.1667, 0.3333, 0.4769], ["Ga", 0.3333, 0.6667, 0.4769], ["Ga", 0.3333, 0.1667, 0.4769], ["Ga", 0.5, 0.5, 0.4769], ["Ga", 0.6667, 0.8333, 0.4769], ["Ga", 0.5, 0.0, 0.4769], ["Ga", 0.6667, 0.3333, 0.4769], ["Ga", 0.8333, 0.6667, 0.4769], ["Ga", 0.8333, 0.1667, 0.4769], ["N", 0.1667, 0.6667, 0.4636], ["N", 0.3333, 1.0, 0.4636], ["N", 0.1667, 0.1667, 0.4636], ["N", 0.3333, 0.5, 0.4636], ["N", 0.5, 0.8333, 0.4636], ["N", 0.5, 0.3333, 0.4636], ["N", 0.6667, 0.6667, 0.4636], ["N", 0.8333, 1.0, 0.4636], ["N", 0.6667, 0.1667, 0.4636], ["N", 0.8333, 0.5, 0.4636], ["N", 0.0, 0.8333, 0.4636], ["N", 1.0, 0.3333, 0.4636], ["Ga", 0.1667, 0.6667, 0.4228], ["Ga", 0.3333, 1.0, 0.4228], ["Ga", 0.1667, 0.1667, 0.4228], ["Ga", 0.3333, 0.5, 0.4228], ["Ga", 0.5, 0.8333, 0.4228], ["Ga", 0.5, 0.3333, 0.4228], ["Ga", 0.6667, 0.6667, 0.4228], ["Ga", 0.8333, 1.0, 0.4228], ["Ga", 0.6667, 0.1667, 0.4228], ["Ga", 0.8333, 0.5, 0.4228], ["Ga", 0.0, 0.8333, 0.4228], ["Ga", 1.0, 0.3333, 0.4228], ["N", 0.0, 0.5, 0.4094], ["N", 0.1667, 0.8333, 0.4094], ["N", 0.0, 0.0, 0.4094], ["N", 0.1667, 0.3333, 0.4094], ["N", 0.3333, 0.6667, 0.4094], ["N", 0.3333, 0.1667, 0.4094], ["N", 0.5, 0.5, 0.4094], ["N", 0.6667, 0.8333, 0.4094], ["N", 0.5, 0.0, 0.4094], ["N", 0.6667, 0.3333, 0.4094], ["N", 0.8333, 0.6667, 0.4094], ["N", 0.8333, 0.1667, 0.4094], ["Ga", 0.0, 0.5, 0.3686], ["Ga", 0.1667, 0.8333, 0.3686], ["Ga", 0.0, 0.0, 0.3686], ["Ga", 0.1667, 0.3333, 0.3686], ["Ga", 0.3333, 0.6667, 0.3686], ["Ga", 0.3333, 0.1667, 0.3686], ["Ga", 0.5, 0.5, 0.3686], ["Ga", 0.6667, 0.8333, 0.3686], ["Ga", 0.5, 0.0, 0.3686], ["Ga", 0.6667, 0.3333, 0.3686], ["Ga", 0.8333, 0.6667, 0.3686], ["Ga", 0.8333, 0.1667, 0.3686], ["N", 0.1667, 0.6667, 0.3552], ["N", 0.3333, 1.0, 0.3552], ["N", 0.1667, 0.1667, 0.3552], ["N", 0.3333, 0.5, 0.3552], ["N", 0.5, 0.8333, 0.3552], ["N", 0.5, 0.3333, 0.3552], ["N", 0.6667, 0.6667, 0.3552], ["N", 0.8333, 1.0, 0.3552], ["N", 0.6667, 0.1667, 0.3552], ["N", 0.8333, 0.5, 0.3552], ["N", 0.0, 0.8333, 0.3552], ["N", 1.0, 0.3333, 0.3552], ["H", 0.3333, 1.0, 0.3339], ["H", 0.1667, 0.1667, 0.3339], ["H", 0.3333, 0.5, 0.3339], ["H", 0.5, 0.8333, 0.3339], ["H", 0.6667, 0.6667, 0.3339], ["H", 0.6667, 0.1667, 0.3339], ["H", 0.8333, 0.5, 0.3339], ["H", 0.0, 0.8333, 0.3339], ["H", 1.0, 0.3333, 0.3339], ["Ga", 0.9964, 0.5002, 0.0018], ["Ga", 0.1706, 0.8309, 0.9999], ["Ga", 0.0073, 0.0022, 0.9987], ["Ga", 0.1694, 0.3303, 0.9997], ["Ga", 0.3221, 0.654, 0.9975], ["Ga", 0.3396, 0.17, 0.0001], ["Ga", 0.5052, 0.5018, 0.002], ["Ga", 0.666, 0.8284, 0.0024], ["Ga", 0.5044, 0.9957, 0.0009], ["Ga", 0.6674, 0.3345, 0.0007], ["Ga", 0.8368, 0.6672, 0.0006], ["Ga", 0.833, 0.1601, 0.998], ["N", 0.1661, 0.6635, 0.0144], ["N", 0.3387, 0.0013, 0.0127], ["N", 0.1699, 0.1677, 0.0138], ["N", 0.3339, 0.4961, 0.0125], ["N", 0.4936, 0.8205, 0.0133], ["N", 0.5018, 0.335, 0.0149], ["N", 0.6694, 0.6668, 0.0147], ["N", 0.8364, 0.9958, 0.0131], ["N", 0.6714, 0.1672, 0.0131], ["N", 0.831, 0.5001, 0.0158], ["N", 0.0053, 0.8358, 0.0127], ["N", 0.001, 0.3294, 0.0113], ["Ga", 0.167, 0.6667, 0.0543], ["Ga", 0.3341, 0.0004, 0.0537], ["Ga", 0.1671, 0.1669, 0.0541], ["Ga", 0.3331, 0.5, 0.0538], ["Ga", 0.498, 0.8307, 0.0539], ["Ga", 0.5004, 0.3334, 0.0547], ["Ga", 0.6675, 0.6667, 0.0549], ["Ga", 0.8345, 1.0, 0.0539], ["Ga", 0.6679, 0.1675, 0.0537], ["Ga", 0.8325, 0.5001, 0.055], ["Ga", 0.0008, 0.8338, 0.0536], ["Ga", 0.9997, 0.3324, 0.0533], ["N", 0.0, 0.5, 0.0675], ["N", 0.1667, 0.8333, 0.0675], ["N", 0.0, 0.0, 0.0675], ["N", 0.1667, 0.3333, 0.0675], ["N", 0.3333, 0.6667, 0.0675], ["N", 0.3333, 0.1667, 0.0675], ["N", 0.5, 0.5, 0.0675], ["N", 0.6667, 0.8333, 0.0675], ["N", 0.5, 0.0, 0.0675], ["N", 0.6667, 0.3333, 0.0675], ["N", 0.8333, 0.6667, 0.0675], ["N", 0.8333, 0.1667, 0.0675], ["Ga", 0.0, 0.5, 0.1084], ["Ga", 0.1667, 0.8333, 0.1084], ["Ga", 0.0, 0.0, 0.1084], ["Ga", 0.1667, 0.3333, 0.1084], ["Ga", 0.3333, 0.6667, 0.1084], ["Ga", 0.3333, 0.1667, 0.1084], ["Ga", 0.5, 0.5, 0.1084], ["Ga", 0.6667, 0.8333, 0.1084], ["Ga", 0.5, 0.0, 0.1084], ["Ga", 0.6667, 0.3333, 0.1084], ["Ga", 0.8333, 0.6667, 0.1084], ["Ga", 0.8333, 0.1667, 0.1084], ["N", 0.1667, 0.6667, 0.1217], ["N", 0.3333, 1.0, 0.1217], ["N", 0.1667, 0.1667, 0.1217], ["N", 0.3333, 0.5, 0.1217], ["N", 0.5, 0.8333, 0.1217], ["N", 0.5, 0.3333, 0.1217], ["N", 0.6667, 0.6667, 0.1217], ["N", 0.8333, 1.0, 0.1217], ["N", 0.6667, 0.1667, 0.1217], ["N", 0.8333, 0.5, 0.1217], ["N", 0.0, 0.8333, 0.1217], ["N", 1.0, 0.3333, 0.1217], ["Ga", 0.1667, 0.6667, 0.1625], ["Ga", 0.3333, 1.0, 0.1625], ["Ga", 0.1667, 0.1667, 0.1625], ["Ga", 0.3333, 0.5, 0.1625], ["Ga", 0.5, 0.8333, 0.1625], ["Ga", 0.5, 0.3333, 0.1625], ["Ga", 0.6667, 0.6667, 0.1625], ["Ga", 0.8333, 1.0, 0.1625], ["Ga", 0.6667, 0.1667, 0.1625], ["Ga", 0.8333, 0.5, 0.1625], ["Ga", 0.0, 0.8333, 0.1625], ["Ga", 1.0, 0.3333, 0.1625], ["N", 0.0, 0.5, 0.1759], ["N", 0.1667, 0.8333, 0.1759], ["N", 0.0, 0.0, 0.1759], ["N", 0.1667, 0.3333, 0.1759], ["N", 0.3333, 0.6667, 0.1759], ["N", 0.3333, 0.1667, 0.1759], ["N", 0.5, 0.5, 0.1759], ["N", 0.6667, 0.8333, 0.1759], ["N", 0.5, 0.0, 0.1759], ["N", 0.6667, 0.3333, 0.1759], ["N", 0.8333, 0.6667, 0.1759], ["N", 0.8333, 0.1667, 0.1759], ["Ga", 0.0, 0.5, 0.2167], ["Ga", 0.1667, 0.8333, 0.2167], ["Ga", 0.0, 0.0, 0.2167], ["Ga", 0.1667, 0.3333, 0.2167], ["Ga", 0.3333, 0.6667, 0.2167], ["Ga", 0.3333, 0.1667, 0.2167], ["Ga", 0.5, 0.5, 0.2167], ["Ga", 0.6667, 0.8333, 0.2167], ["Ga", 0.5, 0.0, 0.2167], ["Ga", 0.6667, 0.3333, 0.2167], ["Ga", 0.8333, 0.6667, 0.2167], ["Ga", 0.8333, 0.1667, 0.2167], ["N", 0.1667, 0.6667, 0.2301], ["N", 0.3333, 1.0, 0.2301], ["N", 0.1667, 0.1667, 0.2301], ["N", 0.3333, 0.5, 0.2301], ["N", 0.5, 0.8333, 0.2301], ["N", 0.5, 0.3333, 0.2301], ["N", 0.6667, 0.6667, 0.2301], ["N", 0.8333, 1.0, 0.2301], ["N", 0.6667, 0.1667, 0.2301], ["N", 0.8333, 0.5, 0.2301], ["N", 0.0, 0.8333, 0.2301], ["N", 1.0, 0.3333, 0.2301], ["H", 0.3333, 1.0, 0.2513], ["H", 0.1667, 0.1667, 0.2513], ["H", 0.3333, 0.5, 0.2513], ["H", 0.5, 0.8333, 0.2513], ["H", 0.6667, 0.6667, 0.2513], ["H", 0.6667, 0.1667, 0.2513], ["H", 0.8333, 0.5, 0.2513], ["H", 0.0, 0.8333, 0.2513], ["H", 1.0, 0.3333, 0.2513], ["O", 0.2205, 0.2611, 0.6674], ["O", 0.3087, 0.5732, 0.8538], ["N", 0.473, 0.996, 0.8821], ["O", 0.0618, 0.0424, 0.9615], ["O", 0.7206, 0.6151, 0.8354], ["O", 0.4145, 0.8357, 0.8331], ["Si", 0.0576, 0.699, 0.6921], ["Si", 0.4109, 0.9662, 0.8495], ["O", 0.1943, 0.4581, 0.7609], ["O", 0.6288, 0.2848, 0.6217], ["O", 0.6774, 0.8156, 0.9601], ["N", 0.6944, 0.6662, 0.9116], ["Si", 0.4938, 0.8912, 0.9035], ["Si", 0.5089, 0.3576, 0.9494], ["N", 0.1346, 0.9025, 0.7559], ["Si", 0.825, 0.7515, 0.8171], ["O", 0.9885, 0.7887, 0.8222], ["Si", 0.0892, 0.0217, 0.7485], ["N", 0.5017, 0.1249, 0.8363], ["O", 0.2385, 0.5247, 0.6647], ["N", 0.3554, 0.2199, 0.9619], ["O", 0.9639, 0.2352, 0.7426], ["O", 0.5505, 0.5069, 0.6191], ["Si", 0.682, 0.6685, 0.9463], ["O", 0.0349, 0.011, 0.7151], ["O", 0.1828, 0.1299, 0.9139], ["O", 0.3801, 0.8346, 0.9277], ["N", 0.6572, 0.3639, 0.9621], ["O", 0.572, 0.1555, 0.7828], ["O", 0.3625, 0.1939, 0.7939], ["Si", 0.6363, 0.6537, 0.6374], ["Si", 0.0891, 0.7824, 0.8472], ["Si", 0.8241, 0.2175, 0.7619], ["Si", 0.7141, 0.4595, 0.8398], ["N", 0.9598, 0.0819, 0.8647], ["La", 0.5032, 0.3416, 0.6569], ["O", 0.2107, 0.706, 0.7641], ["O", 0.9489, 0.5039, 0.9661], ["La", 0.7857, 0.0943, 0.8365], ["O", 0.3232, 0.6163, 0.802], ["N", 0.6394, 0.4113, 0.8709], ["Si", 0.9145, 0.8797, 0.6421], ["O", 0.8244, 0.1033, 0.961], ["Si", 0.6054, 0.5088, 0.8941], ["Si", 0.9923, 0.4665, 0.8447], ["O", 0.4904, 0.53, 0.8732], ["Si", 0.1765, 0.1849, 0.635], ["O", 0.864, 0.3803, 0.763], ["La", 0.8382, 0.3119, 0.7038], ["O", 0.7776, 0.8677, 0.8198], ["N", 0.2054, 0.2078, 0.7505], ["Si", 0.2898, 0.6745, 0.8313], ["Si", 0.1669, 0.3679, 0.6782], ["O", 0.6595, 0.2056, 0.6691], ["Si", 0.1817, 0.6095, 0.645], ["N", 0.8556, 0.458, 0.8273], ["Si", 0.8163, 0.5039, 0.9521], ["Si", 0.3929, 0.5911, 0.8835], ["O", 0.6541, 0.9628, 0.9173], ["Si", 0.4932, 0.8405, 0.638], ["O", 0.8013, 0.1174, 0.7882], ["N", 0.0465, 0.0114, 0.6264], ["O", 0.4704, 0.8278, 0.6706], ["O", 0.553, 0.9757, 0.9659], ["La", 0.9543, 0.9215, 0.8994], ["O", 0.4465, 0.7045, 0.7516], ["O", 0.7625, 0.8303, 0.7197], ["Si", 0.6628, 0.1674, 0.6364], ["Si", 0.6793, 0.9737, 0.9506], ["N", 0.6876, 0.1367, 0.7372], ["La", 0.5353, 0.8668, 0.7147], ["O", 0.9596, 0.9963, 0.7677], ["O", 0.1234, 0.6637, 0.9172], ["N", 0.4133, 0.9561, 0.7403], ["N", 0.112, 0.2822, 0.6207], ["O", 0.1335, 0.7059, 0.6616], ["Si", 0.1366, 0.3139, 0.7431], ["N", 0.0465, 0.4895, 0.6251], ["O", 0.6023, 0.583, 0.6676], ["Si", 0.9957, 0.5075, 0.9105], ["O", 0.1766, 0.3776, 0.7111], ["Si", 0.3731, 0.2723, 0.7633], ["O", 0.1961, 0.8237, 0.9629], ["N", 0.2539, 0.602, 0.9596], ["N", 0.5959, 0.777, 0.6251], ["O", 0.1895, 0.7711, 0.7129], ["O", 0.8466, 0.4903, 0.9193], ["Si", 0.9892, 0.3163, 0.6336], ["La", 0.9556, 0.6011, 0.7832], ["Si", 0.2396, 0.8502, 0.7439], ["O", 0.243, 0.9215, 0.8479], ["O", 0.246, 0.2776, 0.8494], ["N", 0.814, 0.7279, 0.6262], ["O", 0.011, 0.7814, 0.8754], ["La", 0.4217, 0.4511, 0.8204], ["O", 0.4714, 0.2316, 0.7429], ["La", 0.4132, 0.195, 0.8835], ["O", 0.2973, 0.5026, 0.9096], ["Si", 0.3004, 0.6229, 0.7677], ["O", 0.8023, 0.6974, 0.7847], ["N", 0.8236, 0.2022, 0.624], ["Si", 0.5052, 0.2037, 0.8073], ["Si", 0.1989, 0.4614, 0.9378], ["O", 0.9832, 0.4761, 0.878], ["O", 0.001, 0.3002, 0.6685], ["N", 0.4983, 0.3739, 0.9157], ["Si", 0.2347, 0.7323, 0.9428], ["O", 0.3224, 0.7168, 0.6245], ["N", 0.3299, 0.2068, 0.6245], ["Si", 0.1972, 0.1719, 0.9465], ["O", 0.594, 0.374, 0.8142], ["O", 0.5329, 0.5252, 0.9616], ["La", 0.7421, 0.8691, 0.7695], ["O", 0.9502, 0.5403, 0.7001], ["Si", 0.0851, 0.2361, 0.8534], ["Si", 0.5301, 0.1189, 0.7499], ["O", 0.4348, 0.432, 0.7728], ["N", 0.5374, 0.0018, 0.6247], ["O", 0.0429, 0.4029, 0.925], ["N", 0.8168, 0.6578, 0.9612], ["N", 0.1241, 0.6474, 0.8351], ["O", 0.9647, 0.7776, 0.6897], ["N", 0.0198, 0.3291, 0.8384], ["Si", 0.9017, 0.8775, 0.7016], ["O", 0.4826, 0.7554, 0.8878], ["O", 0.8649, 0.9182, 0.6703], ["O", 0.1868, 0.3232, 0.9555]]}, "definitions": "The barrier for holes is the channel's valence edge less the insulator's, and that for electrons is the insulator's conduction edge less the channel's. By our own rule, the glass's valence edge passes over one filled level for every 20 anions, which in oxides usually puts it 0.2 to 0.7 eV under the highest, and with nitrogen can put it further. Its conduction edge passes over up to as many empty levels that are spread over fewer than ten atoms.", "run_times": ["r²SCAN and HSE06 on the channel's crystal (4 atoms): 11 s on 16 vCPUs (Intel Xeon).", "melt, quench and vibrations of the glass with PET-MAD, 6 runs (114 atoms): 2,198 to 2,307 s each on 4 vCPUs (AMD EPYC).", "r²SCAN relaxation of the glass in the DFT code, 6 runs (114 atoms): 199 to 964 s each on 16 vCPUs (AMD EPYC, Intel Xeon).", "levels of the glass in the DFT code, once with HSE06 and twice with dielectric-dependent PBE0, 6 runs (114 atoms): 216 to 518 s each on 16 vCPUs (AMD EPYC, Intel Xeon).", "melt and quench of the insulator on the channel with PET-MAD, 10 runs (295 atoms): 745 to 1,909 s each on 16 vCPUs (AMD EPYC, Intel Xeon).", "r²SCAN relaxation of the stack in the DFT code, 10 runs (385 atoms): 384 to 1,201 s each on 16 vCPUs (AMD EPYC, Intel Xeon)."]}